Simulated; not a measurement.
{"film": "amorphous In–Zn oxide (In:Zn = 1:2)", "defect": "an oxygen vacancy", "series": "Oxygen vacancies in amorphous In–Zn oxide (In:Zn = 1:2), from site to site", "method": "Plane-wave PAW DFT in our DFT code, at the one k-point (¼, ¼, ¼) and at the film's own fixed lattice. r²SCAN found the structures, with the middle of a smooth cutoff at 330 eV in the searches and then at 540 eV. HSE06, DD-PBE0 and HISS are single points at those structures, at 510 eV. DD-PBE0 has 1/ε∞ = 0.249 of exact exchange, by the film's calculated ε∞, and HISS is a double range-separated hybrid. An even number of electrons was relaxed without spin, and then tested for a lower magnetic state in r²SCAN, but in the hybrids only at saddles with a narrow gap. \"HSE06, relaxed\" is no single point, but has each structure converged again in HSE06. At each charge DFT relaxed starting structures about the site, and for a full shell that stayed there a learned potential proposed more. The lowest form at the site was taken, which needn't be the lowest in the cell. Where hops were searched, it then settled, step by step, into any lower minimum that it reaches with its electrons kept, either over less than 0.2 eV or, if that minimum is no hop away, by a way no higher than its lowest hop. Values are for the settled form unless they say otherwise. A vacancy lies at that O site of the perfect film which is left over when all O are matched to those by the least movement, so it can move while trapped electrons stay on some of the same metals. An ionised one often settles at another site, and its main level then includes that move. Annealing, which wasn't done, would let an ionised one find lower sites and the glass close up further about it, and so raise its levels. A formation energy has the Fermi level at the conduction edge, counts O from ½O₂ and H from ½H₂ at rest, and has Kumagai and Oba's correction for a charge's images. A level (q/q′) is the Fermi level at which those charges tie. Levels are counted from the same method's conduction edge in the perfect cell, with its atoms at rest, so a negative one is in the gap and a positive one in the band. That edge is at Γ, from a 2×2×2 mesh. Electrons that spread over more than a quarter of the atoms are the band's, and give no value. Atoms' shares and charges, lengths and harmonic wavenumbers are r²SCAN's. A free energy adds the ideal gas and three modes for each atom that comes or goes, and no other change in the film's vibrations or edges. To see whether the glass itself had relaxed, each full shell's form was undone, with any missing O put back in the best of up to 25 holes. A form one hop away wasn't, and may include such a gain. It's the end of one of the lowest few hops, and others may end lower. In, Ga and Zn count as bonded to O within 2.65, 2.35 and 2.5 Å, and to H within 2.45, 2.2 and 2.25. A bond to O is broken or made if it passes that by 0.15 Å on both sides. Coordinates are in Å from the O, the vacant site, the H or the middle of two H.", "film's_making": "The film is modelled by 7 cubic, periodic and stoichiometric cells of 156 atoms, with no surface and no hydrogen of their own. A learned potential cooled each from a melt, at 10 K/ps from 1,900 to 700 K, at no pressure. 1 more of this film's cells was dropped for beginning to crystallise. r²SCAN relaxed the cells to zero pressure, though a cube keeps a shear stress of about 1 GPa, and aged them: it put a vacancy (neutral, and +2) or a proton at each O, or a hydride beside each metal atom, relaxed, undid that and relaxed again, and kept any form that was over 0.04 eV lower with no O–O or metal–metal bond. A wider search can still find lower ones. A sputtered or ALD film isn't made so, and its structure may differ.", "known_errors": "At 34 sites r²SCAN's search was repeated with twice the effort and another seed. Of their 60 forms, 49 kept their energy within 0.05 eV. Seven came out lower, by up to 0.4 eV (about 30% of r²SCAN's gap), and four higher, by up to 0.75. Forms in five compositions were relaxed again in cells eight times as large, in r²SCAN at the lower cutoff and with no new search. Some bare vacancies then gave their electrons to the band, and fell by 0.4 to 1.5 eV (30% of r²SCAN's gap or more), so the small cell can hold forms that a film wouldn't. They were all three neutral ones whose filled level lay within 0.3 eV of the conduction edge, three of 13 from there to 0.7, and seven of nine at +1 within 0.6, but none of 13 deeper forms. With electrons kept at the defect, 39 levels moved by 0.05 eV (root mean square; 4% of that gap), and 81 formation energies by 0.06, but 20 others, in which more than five atoms move over 0.5 Å, by 0.18 (15%). At the same structures, 16 r²SCAN levels differed in VASP by 0.04 eV, and 40 formation energies by 0.07 (root mean squares; 3 and 5% of the gap). From each method's conduction edge, 29 levels lay on average 0.57 eV higher in r²SCAN than in the RPA with G₀W₀'s edge, and 0.40 higher in HSE06 (19 and 14% of G₀W₀'s gap). DD-PBE0's and HISS's differed from the RPA's by 2 and 5% of it (root mean squares), though their gaps are 17% wider. Where the ionised vacancy barely stays at its site, how far it settles depends on the search. ", "lab_check": "We found no measured thermodynamic level or formation energy of this defect in an amorphous film, so those and their trends with composition are unchecked. In crystalline ZnO, each method makes the vacancy deep, with no stable +1 charge, as is observed. Its filled level's depth there was 32% (1.0 eV) less than its absorption peak's energy in HSE06, which misses our bar of 0.8 eV, and 9 to 11% less in DD-PBE0 and HISS. With no bar set, 53 neutral vacancies' filled levels in amorphous InGaZnO₄ were compared with the mean optical depths of states in two sorts of transistor, which were put down to vacancies only by comparison with DFT. On average HSE06's were 17 and 31% too shallow, DD-PBE0's 36 and 13% too deep, and HISS's within 15%. HSE06's gap of amorphous InGaZnO₄ is 21% under measured ones, and DD-PBE0's and HISS's are 8 to 9% over.", "cell": {"atoms": "In24 Zn48 O84", "side_Å": 12.46, "film's_density_g/cm³": 6.17}, "site": "cell 1, site 98 (In4), an O that was chosen at random, apart from its cell's others", "that_O_in_the_perfect_film": {"its_metals_(and_how_many_O_each_has)": "In at 2.11 Å (5 O), In at 2.13 Å (5 O), In at 2.26 Å (6 O), In at 2.32 Å (6 O)", "Bader_charge_e": -1.29, "electron's_potential_energy_over_the_mean_at_O_eV": -0.45, "atoms_within_3.5_Å_xyz": "O 0.00 0.00 0.00; In -1.93 0.61 0.61; In 0.40 -2.07 0.34; In 0.67 0.00 -2.16; In 1.53 0.97 1.44; O 1.97 -1.12 1.51; O -1.53 2.34 -0.54; Zn 0.61 2.82 -0.62; O 2.38 1.89 -0.25; O 2.54 -0.63 -1.60; O -1.27 -0.25 -2.87; O -1.60 -2.65 0.70; O 0.49 -2.58 -1.85; O 0.42 2.08 -2.50; O -2.01 -0.40 2.57; O 0.46 2.86 1.59"}, "cell's_gap_eV": {"r²SCAN": 0.96, "HSE06": 2.05, "DD-PBE0": 2.73, "HISS": 2.94, "HSE06, relaxed": 2.13}, "calculated_static_permittivity_in_the_correction": 14.1, "charges": [{"charge": "+2", "starting_structures": "28, of which 3 went to another place or bonding", "film's_change": {"furthest_move": "O by 1.45 Å", "move_over_0.5_Å": "5 O, 5 Zn and 1 In", "bonds_broken": "4 In–O and 5 Zn–O", "bonds_made": "4 In–O and 5 Zn–O"}, "atoms_within_3.5_Å_xyz": "O -1.12 -1.50 -0.07; In 0.85 -1.93 0.40; In -2.08 0.32 0.46; O 1.78 1.36 -0.36; In 0.84 0.23 -2.23; O 2.00 -1.12 -1.17; O -1.48 2.09 -0.46; O 1.97 -0.77 1.65; In 1.72 1.41 1.76; O -1.18 -0.14 -2.76; Zn 0.64 2.88 -0.62; Zn -1.29 -1.99 -2.04; O -2.07 -0.31 2.51; O 0.36 2.23 -2.56; O 0.42 3.03 1.58; Zn 3.41 0.19 -0.55", "formation_energy_eV": {"r²SCAN": 3.17, "HSE06": 3.34, "DD-PBE0": 3.96, "HISS": 4.46, "HSE06, relaxed": 3.39}, "of_which_the_images'_correction_in_r²SCAN_eV": 0.4, "a_lower_form_one_hop_away": {"hop": "the vacancy moves", "barrier_in_r²SCAN_eV": 0.35, "formation_energy_eV": {"r²SCAN": 2.25, "HSE06": 2.37, "DD-PBE0": 2.99, "HISS": 3.45, "HSE06, relaxed": 2.41}}}, {"charge": "+1", "starting_structures": "10, of which 2 gave electrons to the conduction band", "trapped_electrons": {"of_the_highest_filled_level": "In with 4 O has 19% (and gains 0.36 e), In with 4 O has 12% (and gains 0.25 e)", "closest_of_those_metals": "In–In at 3.33 Å, against 3.56 in the perfect film"}, "film's_change": {"furthest_move": "O by 1.01 Å", "move_over_0.5_Å": "2 O, 1 Zn and 1 In", "bonds_broken": "2 In–O and 2 Zn–O", "bonds_made": "1 In–O and 2 Zn–O"}, "trapped_electrons'_Kohn–Sham_level_eV": {"r²SCAN": -0.37, "HSE06": -0.9, "DD-PBE0": -1.54, "HISS": -1.43, "HSE06, relaxed": -0.87}, "formation_energy_eV": {"r²SCAN": 3.49, "HSE06": 3.41, "DD-PBE0": 3.73, "HISS": 4.13, "HSE06, relaxed": 3.43}, "of_which_the_images'_correction_in_r²SCAN_eV": 0.1}, {"charge": "0", "starting_structures": "39", "trapped_electrons": {"of_the_highest_filled_level": "In with 3 O has 18% (and gains 0.65 e), In with 4 O has 11% (and gains 0.41 e)", "closest_of_those_metals": "In–In at 2.84 Å, against 3.56 in the perfect film"}, "film's_change": {"furthest_move": "O by 0.85 Å", "move_over_0.5_Å": "3 O, 2 Zn and 2 In", "bonds_broken": "3 In–O and 1 Zn–O", "bonds_made": "1 In–O and 3 Zn–O"}, "atoms_within_3.5_Å_xyz": "In -1.66 0.13 0.31; In 0.51 -1.69 0.46; O 1.98 -0.94 -1.07; In 0.65 -0.09 -2.38; O -1.44 2.15 -0.48; O 1.95 -0.79 1.70; Zn 0.69 2.72 -0.57; In 1.75 1.35 1.93; O 2.39 1.84 -0.07; O -1.61 -2.56 0.65; O -1.91 -0.28 2.48; O -1.32 -0.31 -2.91; O 0.45 2.00 -2.49; O 0.39 2.91 1.67", "trapped_electrons'_Kohn–Sham_level_eV": {"r²SCAN": -0.46, "HSE06": -1.06, "DD-PBE0": -1.71, "HISS": -1.59, "HSE06, relaxed": -1.11}, "formation_energy_eV": {"r²SCAN": 3.33, "HSE06": 2.99, "DD-PBE0": 3.01, "HISS": 3.44, "HSE06, relaxed": 2.98}, "a_lower_form_one_hop_away": {"hop": "the vacancy moves", "barrier_in_r²SCAN_eV": 0.74, "formation_energy_eV": {"r²SCAN": 3.26, "HSE06": 2.92, "DD-PBE0": 2.94, "HISS": 3.24, "HSE06, relaxed": 2.91}}}], "level_(+2/0)_from_the_conduction_edge_eV": {"r²SCAN": 0.08, "HSE06": -0.18, "DD-PBE0": -0.47, "HISS": -0.51, "HSE06, relaxed": -0.2}, "that_level_with_the_lower_forms_one_hop_away_eV": {"r²SCAN": 0.5, "HSE06": 0.27, "DD-PBE0": -0.02, "HISS": -0.1, "HSE06, relaxed": 0.25}, "stable_charge_at_the_conduction_edge,_before_any_hop": {"r²SCAN": "+2", "HSE06": "0", "DD-PBE0": "0", "HISS": "0", "HSE06, relaxed": "0"}, "those_methods_agree_on_it": false, "levels_with_every_charge_at_the_chosen_site_eV": {"(+2/+1)": {"r²SCAN": 0.33, "HSE06": 0.07, "DD-PBE0": -0.22, "HISS": -0.33, "HSE06, relaxed": 0.04}, "(+1/0)": {"r²SCAN": -0.17, "HSE06": -0.42, "DD-PBE0": -0.72, "HISS": -0.69, "HSE06, relaxed": -0.45}}, "correlation_energy_U_there,_the_second_electron's_level_less_the_first's_eV": {"r²SCAN": -0.49, "HSE06": -0.49, "DD-PBE0": -0.5, "HISS": -0.36, "HSE06, relaxed": -0.49}, "notes": ["At charge +2, the film doesn't go back once the defect is undone, but in r²SCAN stays 0.12 eV over where it began.", "At charge +1, in r²SCAN, the highest filled level lies over the conduction edge or within 0.6 eV of it, so in a larger cell the band may take its electrons.", "At charge 0, the film doesn't go back once the defect is undone, but in r²SCAN stays 0.08 eV over where it began.", "In HSE06 and relaxed HSE06, the other charge is the stable one after that hop."], "note_on_the_runs": "A run of rough relaxations has up to four, with the time of all and the steps of the longest.", "run_times": ["rough r²SCAN relaxations of a search, in our DFT code, 32 runs (155 to 156 atoms): 54 to 650 s each on 8 vCPUs (AMD EPYC, Intel Xeon).", "relaxations with a learned potential, and not DFT, 2 runs (155 atoms): 7 s each on one shared H100.", "rough r²SCAN relaxations of a search, in our DFT code, 16 runs (155 to 156 atoms): 116 to 1,219 s each on 4 vCPUs (AMD EPYC, Intel Xeon).", "r²SCAN relaxation and single point, in our DFT code, 5 runs (155 to 156 atoms): 263 to 342 s each on 8 vCPUs (AMD EPYC, Intel Xeon).", "single points in HSE06, DD-PBE0, HISS, with the search for lower states, in our DFT code, 3 runs (155 atoms): 1,419 to 8,153 s each on 16 vCPUs (Intel Xeon).", "HSE06 relaxation and single point, in our DFT code, 2 runs (155 atoms): 377 to 2,242 s each on 16 vCPUs (AMD EPYC).", "HSE06 relaxation and single point, in our DFT code (155 atoms): 21 s on one H100.", "the molecule O₂ in each method, in our DFT code (2 atoms): 65 s on one H200.", "r²SCAN force constants by finite differences, in our DFT code (156 atoms): 137 s on 8 vCPUs (AMD EPYC).", "rough r²SCAN relaxations of a search, in our DFT code (156 atoms): 11 s on one H200.", "r²SCAN relaxation and single point, in our DFT code (156 atoms): 20 s on one H200.", "single points in HSE06, DD-PBE0, HISS, with the search for lower states, in our DFT code (156 atoms): 81 s on one H200.", "HSE06 relaxation and single point, in our DFT code (156 atoms): 23 s on one H200.", "single points in r²SCAN, HSE06, DD-PBE0, HISS, with the search for lower states, in our DFT code (156 atoms): 101 s on one H200.", "single points in HSE06, with the search for lower states, in our DFT code (156 atoms): 31 s on one H200."]}